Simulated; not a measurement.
{"formula": "Ga7BN8", "space_group": "Cm", "property": "Seebeck coefficient against doping and temperature", "of": {"carriers": "electrons"}, "method": {"name": "Boltzmann equation at a constant relaxation time, on r²SCAN's bands with spin–orbit coupling", "program": "The DFT code and BoltzTraP2 26.3.1"}, "notes": ["BoltzTraP2 interpolated the bands from 208 k-points that symmetry leaves distinct, and misses further points near the edges by about 1 meV.", "Each mass is that of one parabolic band with as many electrons and the same conductivity or Seebeck coefficient.", "The values without an axis are for grains of all orientations side by side. In so low a symmetry the axes are the conductivity's principal ones, which are found anew at each doping and temperature.", "While one sign of carrier conducts, the coefficient depends on how the relaxation time changes with energy, and not on its length. The second set of values has scattering in proportion to the density of states, which in doped crystals missed measurements by more, nearly always falling short, and sometimes had the wrong sign.", "The highest power factor is sought among the dopings of 10¹⁷ to 10²¹ per cm³ that give the coefficient the carriers' own sign, and leave the Fermi level within 0.5 eV of the gap.", "Doping only moves the Fermi level in the static crystal's bands, which is crude at 10²¹ per cm³. Phonon drag and polarons are left out, and whether the crystal can be so doped or so heated isn't calculated.", "The remaining notes are on the crystal's structure and ground state.", "The gap in r²SCAN is typically 20 to 30% too narrow, by our tests."], "caution": "Some of these results are doubtful; see the notes after them.", "structure": {"cell": {"a": 10.127, "b": 6.215, "c": 7.377, "beta": 133.1}, "sites": [["Ga", "2a", 0, 0, 0], ["Ga", "2a", 0.0972, 0, 0.6761], ["Ga", "2a", 0.5184, 0, 0.0025], ["Ga", "4b", 0.2661, 0.2506, 0.5136], ["Ga", "4b", 0.3446, 0.2446, 0.1737], ["B", "2a", 0.5934, 0, 0.6744], ["N", "2a", 0.3287, 0, 0.0038], ["N", "2a", 0.4301, 0, 0.6711], ["N", "2a", 0.792, 0, 0.9683], ["N", "2a", 0.9101, 0, 0.6752], ["N", "4b", 0.0777, 0.2775, 0.5267], ["N", "4b", 0.1548, 0.2452, 0.1754]], "relaxed_in": "r²SCAN", "starting_structure": "an ordered model of a disordered alloy, made by putting other elements into a structure from the Materials Project or the Crystallography Open Database and relaxing it with the learned potential PET-OMat"}, "values": {"net_doping_per_cm3": [1e+18, 1e+19, 1e+20, 1e+21], "seebeck_coefficient_microvolt_per_K": {"300 K": [-305, -129, -35, null], "600 K": [-395, -206, -68, null], "900 K": [-451, -258, -99, null]}, "seebeck_coefficient_with_scattering_by_density_of_states_microvolt_per_K": {"300 K": [-254, -91, -15, null], "600 K": [-342, -157, -33, null], "900 K": [-394, -202, -52, null]}, "seebeck_coefficient_by_axis_microvolt_per_K": {"best conducting": {"300 K": [-305, -130, -35, null], "600 K": [-396, -207, -69, null], "900 K": [-451, -258, -100, null]}, "second": {"300 K": [-305, -129, -35, null], "600 K": [-395, -206, -68, null], "900 K": [-451, -258, -99, null]}, "third": {"300 K": [-304, -129, -34, null], "600 K": [-395, -206, -68, null], "900 K": [-450, -257, -98, null]}}, "conductivity_over_relaxation_time_1e18_per_ohm_m_s": {"300 K": [0.12, 1.2, 9.5, null], "600 K": [0.11, 1.1, 9.3, null], "900 K": [0.11, 1.0, 9.0, null]}, "conductivity_over_relaxation_time_by_axis_1e18_per_ohm_m_s": {"best conducting": {"300 K": [0.12, 1.2, 9.8, null], "600 K": [0.11, 1.1, 9.6, null], "900 K": [0.11, 1.1, 9.3, null]}, "second": {"300 K": [0.12, 1.1, 9.5, null], "600 K": [0.11, 1.1, 9.3, null], "900 K": [0.11, 1.0, 9.0, null]}, "third": {"300 K": [0.12, 1.1, 9.2, null], "600 K": [0.11, 1.1, 9.0, null], "900 K": [0.1, 1.0, 8.7, null]}}, "fermi_level_above_the_conduction_band_bottom_eV": {"300 K": [-0.02, 0.06, 0.3, null], "600 K": [-0.11, 0.03, 0.29, null], "900 K": [-0.21, -0.02, 0.28, null]}, "conductivity_mass_in_electron_masses": {"300 K": [0.24, 0.24, 0.3, null], "600 K": [0.25, 0.26, 0.3, null], "900 K": [0.27, 0.27, 0.31, null]}, "seebeck_mass_in_electron_masses": {"300 K": [0.23, 0.23, 0.25, null], "600 K": [0.23, 0.24, 0.25, null], "900 K": [0.24, 0.24, 0.26, null]}, "highest_power_factor_over_relaxation_time_1e10_W_per_m_K2_s": {"300 K": 1.9, "600 K": 5.3, "900 K": 9.4}, "doping_at_that_power_factor_per_cm3": {"300 K": 1e+19, "600 K": 3e+19, "900 K": 5e+19}, "seebeck_coefficient_at_that_power_factor_microvolt_per_K": {"300 K": -132, "600 K": -136, "900 K": -139}, "gap_of_these_bands_eV": 2.54}, "ground_state": {"method": "r²SCAN", "program": "dft", "energy_above_hull_meV_per_atom": 136, "magnetic_order": "none"}, "notes_on_the_results": {"notes": ["The bands have a gap of 2.54 eV, against a gap of 2.54 eV without spin–orbit coupling.", "Within 0.3 eV of their bottom, the conduction bands have minima at Γ (one valley).", "A null Seebeck coefficient at one doping is where the Fermi level would lie over 0.5 eV beyond the gap, which wasn't calculated."], "on_the_method": {"known_error": "In our only tests with gaps over 1 eV in r²SCAN, on three oxides and TiCoSb, whose gaps reach 2.2 eV, it fell short of all 14 measured coefficients, typically by a third."}}, "run_times": {"this_property": ["r²SCAN+SOC single point with band energies, 3 runs (16 atoms, 63 k-points): from 26 s (bands at 48 k-points) to 33 s (bands at 108 k-points) on 16 vCPUs (AMD EPYC), summing to 91 s.", "BoltzTraP2, band interpolation and Boltzmann transport (16 atoms, 14 bands, 208 irreducible k-points): 9 s on 4 vCPUs (AMD EPYC).", "BoltzTraP2, band interpolation and search for valleys (16 atoms, 14 bands, 208 irreducible k-points): 5 s on 4 vCPUs (AMD EPYC).", "Together these used 25 vCPU-minutes."]}}